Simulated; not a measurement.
{"formula": "AgNi4Se8", "space_group": "F-43m", "property": "magnetic ground state among collinear orders", "method": {"name": "r²SCAN", "program": "dft", "known_error": "On metals of V to Ni other than oxides and halides in our tests, it told rightly whether a magnet has a net moment or is an antiferromagnet in 82 of 96, made strong magnets' net moments 14% too large on average, and gave moments to 13 of 22 that have no magnetic order. Its competing phases and elements may have used any of our builds. Put on one zero, their energies agreed within 0.13 meV per atom in nine of ten, but about one magnetic run in fifty ended in another state."}, "caution": "Some of these results are doubtful; see the notes after them.", "values": {"magnetic_order": "none", "kind_of_order_is_decided_in_this_method": true, "net_moment_μB_per_formula_unit": 0.0, "list_of_orders": [{"order": "parallel spins (0.2 μB on Ni)", "energy_meV_per_magnetic_atom": -4.2}, {"order": "no moments", "energy_meV_per_magnetic_atom": 0}]}, "structure": {"cell": {"a": 10.173}, "sites": [["Ag", "4a", 0, 0, 0], ["Ni", "16e", 0.3777, 0.3777, 0.3777], ["Se", "16e", 0.142, 0.142, 0.142], ["Se", "16e", 0.6122, 0.6122, 0.6122]], "relaxed_in": "r²SCAN", "starting_structure": "a calculated one from the Alexandria database"}, "ground_state": {"method": "r²SCAN", "program": "dft", "energy_above_hull_meV_per_atom": 38}, "notes_on_the_results": {"notes": ["By their coarse meshes of k-points, the list's energies can be several meV off.", "This is the lowest state found from six collinear starts. The list's distances and energies, per Ni, are from rougher runs with fewer k-points, on the structure relaxed from parallel spins. The differences below zero are too small for those runs to tell, and the lowest had no final run."]}}